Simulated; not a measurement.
{"formula": "Ni9SiSb2", "space_group": "P4/mmm", "property": "Bader charges", "method": {"name": "r²SCAN, with Bader's analysis of the density", "program": "our DFT code", "known_error": "In our tests on over 100 crystals, our DFT code's and VASP's mean charges of an element differed by 0.01 e in the median, and by about 0.3 e at most, in perchlorates, where our DFT code's match a calculation with all the electrons."}, "notes": ["Sites are numbered by element in the order of the structure's list, and are given only where an element's atoms differ by 0.05 e or more.", "A Bader charge is not an oxidation state: in a salt it's usually smaller, and in an alloy it also counts how the atoms share the space.", "Our own script averages the atoms' charges, and gives any maximum of the density on a bond between two like atoms of a non-metal or metalloid to those atoms.", "Electrons between the atoms, as in an electride, count as an atom's unless the density has a maximum there.", "The values leave out spin–orbit coupling."], "structure": {"cell": {"a": 3.632, "c": 10.782}, "sites": [["Ni", "1a", 0, 0, 0], ["Ni", "2e", 0, 0.5, 0.5], ["Ni", "2g", 0, 0, 0.3266], ["Ni", "4i", 0, 0.5, 0.1508], ["Si", "1c", 0.5, 0.5, 0], ["Sb", "2h", 0.5, 0.5, 0.3258]], "relaxed_in": "r²SCAN", "starting_structure": "a calculated one from the Alexandria database"}, "values": {"mean_charges_e": {"Ni": -0.12, "Si": 0.41, "Sb": 0.33}, "charges_of_unlike_sites_e": {"Ni1": -0.06, "Ni2": -0.1, "Ni3": -0.13, "Ni4": -0.14}, "mean_basin_volumes_Å3": {"Ni": 11.0, "Si": 11.2, "Sb": 16.0}}, "ground_state": {"method": "r²SCAN", "program": "our DFT code", "energy_above_hull_meV_per_atom": 40, "magnetic_order": "none"}, "run_times": {"this_property": ["Our DFT code, r²SCAN single point with Bader charges (12 atoms, 588 k-points): 49 s on 4 vCPUs (AMD EPYC)."]}}